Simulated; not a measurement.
{"formula": "Zr5Si3", "space_group": "P6_3/mcm", "property": "orbital make-up of the electronic states", "method": {"name": "r²SCAN, with Löwdin's projections of the states", "program": "our DFT code", "known_error": "In our tests on 61 crystals, our DFT code and VASP agreed within 0.05 eV on a centre and 1 point on a share nine times in ten, but another choice of orbitals often changes a share by 10 to 60% of itself, and typically moves a centre by 0.1 eV, or by 0.3 for an early metal's d and 0.7 for a metal's p."}, "notes": ["Our DFT code projects the states on free atoms' orbitals, made orthogonal by Löwdin's method, and our own script averages over energy, so counts and shares are approximate.", "A shell's centre is the mean energy of the middle 80% of its filled states, over all its element's atoms, and its marks are the means around their 10% and 90% points. Its count includes its share of the bonds, so a formally empty shell has one too.", "Energies are from the Fermi level, and states are counted down to −17 eV. A shell may have gaps between its marks, so its centre is a mean and needn't be a level. Weight in a distant band can pull a mark far out, and the centre too.", "Densities of states are of both spins, and are converged to about 5%, except beside narrow peaks and in dips. Those at the Fermi level are averaged over about 0.1 eV, so beside a steep edge they take in its tail.", "The rest of the states lies in shells that aren't named, such as most elements' outer s, or in no orbital, as between the atoms. Most metals' empty p shells aren't projected on, so their neighbours' counts and shares take in part of that weight."], "structure": {"cell": {"a": 7.997, "c": 5.573}, "sites": [["Zr", "4d", "1/3", "2/3", 0], ["Zr", "6g", 0.2543, 0, 0.25], ["Si", "6g", 0.6112, 0, 0.25]], "relaxed_in": "r²SCAN", "starting_structure": "a measured one from the Crystallography Open Database"}, "values": {"filled_shells": {"Zr 4d": {"electrons_per_atom": 3.1, "centre_eV": -1.92, "lower_mark_eV": -5.4, "upper_mark_eV": -0.5}, "Si 3p": {"electrons_per_atom": 3.0, "centre_eV": -2.76, "lower_mark_eV": -4.4, "upper_mark_eV": -1.3}}, "states_at_the_fermi_level_per_eV_per_atom": 0.37, "mean_states_per_eV_per_atom_in_ranges_from_the_fermi_level": {"−1.5 to 0 eV": 0.73, "−0.3 to 0 eV": 0.44, "0 to 0.3 eV": 0.46, "0 to 1.5 eV": 0.63}, "shares_at_the_fermi_level_percent": {"Zr 4d": 87, "Si 3p": 7, "the rest": 6}, "states_at_the_fermi_level_per_eV_per_atom_of_its_element": {"Zr 4d": 0.51, "Si 3p": 0.067}}, "ground_state": {"method": "r²SCAN", "program": "our DFT code", "energy_above_hull_meV_per_atom": 22, "magnetic_order": "none"}, "notes_on_the_results": {"notes": ["Within 1.5 eV of the Fermi level the density of states, per eV and atom and averaged over about 0.1 eV, is highest (1.21) at −1.10 eV. It stays above half of that from −2.88 to −0.58 eV. Within 1.5 eV of the Fermi level it is lowest (0.37) at the Fermi level."]}, "run_times": {"this_property": ["Our DFT code, r²SCAN single point with density of states (16 atoms, 175 k-points, 1,200-point k-mesh for the density of states): 30 s on 16 vCPUs (AMD EPYC)."]}}